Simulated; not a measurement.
{"formula": "Zr3Mo4", "space_group": "I4/mmm", "property": "orbital make-up of the electronic states", "method": {"name": "r²SCAN, with Löwdin's projections of the states", "program": "our DFT code", "known_error": "In our tests on 61 crystals, our DFT code and VASP agreed within 0.05 eV on a centre and 1 point on a share nine times in ten, but another choice of orbitals often changes a share by 10 to 60% of itself, and typically moves a centre by 0.1 eV, or by 0.3 for an early metal's d and 0.7 for a metal's p."}, "notes": ["Our DFT code projects the states on free atoms' orbitals, made orthogonal by Löwdin's method, and our own script averages over energy, so counts and shares are approximate.", "A shell's centre is the mean energy of the middle 80% of its filled states, over all its element's atoms, and its marks are the means around their 10% and 90% points. Its count includes its share of the bonds, so a formally empty shell has one too.", "Energies are from the Fermi level, and states are counted down to −17 eV. A shell may have gaps between its marks, so its centre is a mean and needn't be a level. Weight in a distant band can pull a mark far out, and the centre too.", "Densities of states are of both spins, and are converged to about 5%, except beside narrow peaks and in dips. Those at the Fermi level are averaged over about 0.1 eV, so beside a steep edge they take in its tail.", "The rest of the states lies in shells that aren't named, such as most elements' outer s, or in no orbital, as between the atoms. Most metals' empty p shells aren't projected on, so their neighbours' counts and shares take in part of that weight."], "structure": {"cell": {"a": 3.222, "c": 24.826}, "sites": [["Zr", "2a", 0, 0, 0], ["Zr", "4e", 0, 0, 0.295], ["Mo", "4e", 0, 0, 0.131], ["Mo", "4e", 0, 0, 0.426]], "relaxed_in": "r²SCAN", "starting_structure": "a calculated one from the Alexandria database"}, "values": {"filled_shells": {"Zr 4d": {"electrons_per_atom": 3.1, "centre_eV": -1.71, "lower_mark_eV": -3.5, "upper_mark_eV": -0.3}, "Mo 4d": {"electrons_per_atom": 5.2, "centre_eV": -2.19, "lower_mark_eV": -3.8, "upper_mark_eV": -0.6}}, "states_at_the_fermi_level_per_eV_per_atom": 0.86, "mean_states_per_eV_per_atom_in_ranges_from_the_fermi_level": {"−1.5 to 0 eV": 1.12, "−0.3 to 0 eV": 0.84, "0 to 0.3 eV": 0.83, "0 to 1.5 eV": 0.75}, "shares_at_the_fermi_level_percent": {"Zr 4d": 46, "Mo 4d": 37, "the rest": 17}, "states_at_the_fermi_level_per_eV_per_atom_of_its_element": {"Zr 4d": 0.92, "Mo 4d": 0.56}}, "ground_state": {"method": "r²SCAN", "program": "our DFT code", "energy_above_hull_meV_per_atom": 96, "magnetic_order": "none"}, "notes_on_the_results": {"notes": ["Within 1.5 eV of the Fermi level the density of states, per eV and atom and averaged over about 0.1 eV, is highest (1.50) at −0.55 eV. Within 1.5 eV of the Fermi level it is lowest (0.62) at +0.45 eV."]}, "run_times": {"this_property": ["Our DFT code, r²SCAN single point with density of states (7 atoms, 11×11×11 k-mesh, 21×21×21 k-mesh for the density of states): 21 s on 16 vCPUs (AMD EPYC)."]}}